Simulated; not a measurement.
{"formula": "CaCrSiO5", "space_group": "C2/c", "property": "magnetic ground state among collinear orders", "method": {"name": "r²SCAN+U (U = 1 eV on Cr)", "program": "dft", "known_error": "On oxides and halides with a U in our tests, it told rightly whether a magnet has a net moment or is an antiferromagnet in 158 of 184, missed measured ordered moments by 0.3 μB on average, and gave an order to 10 of 11 that really have none. Its competing phases and elements may have used any of our builds. Put on one zero, their energies agreed within 0.13 meV per atom in nine of ten, but about one magnetic run in fifty ended in another state."}, "notes": ["The moments are spins alone, and a site's is that within a sphere whose radius is about 0.4 of its atom's shortest bond.", "A label such as O1 counts that element's sites, in the structure's order."], "caution": "Some of these results are doubtful; see the notes after them.", "values": {"magnetic_order": "ferromagnetic", "kind_of_order_is_decided_in_this_method": false, "net_moment_μB_per_formula_unit": 2.0, "magnetisation_T": 0.26, "site_moments_μB": {"Cr": 1.74, "O1": -0.22}, "list_of_orders": [{"order": "parallel spins", "energy_meV_per_magnetic_atom": 0}, {"order": "spins opposed in none of the Cr–Cr pairs at 3.43 Å and all at 5.40 Å", "energy_meV_per_magnetic_atom": 0.4}, {"order": "spins opposed in none of the Cr–Cr pairs at 3.43 Å and half at 5.40 Å", "energy_meV_per_magnetic_atom": 0.6}, {"order": "spins opposed in half of the Cr–Cr pairs at 3.43 Å and none at 5.40 Å", "energy_meV_per_magnetic_atom": 73}, {"order": "spins opposed in all of the Cr–Cr pairs at 3.43 Å and none at 5.40 Å", "energy_meV_per_magnetic_atom": 145}]}, "structure": {"cell": {"a": 6.507, "b": 8.619, "c": 6.867, "beta": 113.72}, "sites": [["Ca", "4e", 0, 0.3314, 0.25], ["Cr", "4a", 0, 0, 0], ["Si", "4e", 0, 0.6831, 0.25], ["O", "4e", 0, 0.0588, 0.25], ["O", "8f", 0.103, 0.2115, 0.6124], ["O", "8f", 0.1873, 0.4348, 0.9119]], "relaxed_in": "r²SCAN+U (U = 1 eV on Cr)", "starting_structure": "a calculated one from the Open Quantum Materials Database"}, "ground_state": {"method": "r²SCAN+U", "program": "dft", "energy_above_hull_meV_per_atom": 40}, "notes_on_the_results": {"notes": ["By their coarse meshes of k-points, the list's energies can be several meV off.", "The magnetic order is undecided, since the lowest states are too close to rank with confidence. One of them has opposed spins and no net moment, and the values are for another. The pairs that O bridges at over 140° are Cr–O–Cr at 3.43 Å (147°).", "This is the lowest state found from 15 collinear starts. The list's distances and energies, per Cr, are from rougher runs with fewer k-points, on the structure relaxed from parallel spins. With the full k-points, and relaxed only where that promised a gain, the best other state lies 0.2 meV per Cr higher. The gap depends on the order: in r²SCAN+U and on the same k-points, another state, with opposed spins and no net moment, has a gap that is 0.10 eV wider. The list leaves out further states, from +73 up.", "The electrons with a U may settle in several states, and this is the lowest that a search found in this cell.", "In our tests on oxides of tetravalent or pentavalent Cr, so narrow a gap in r²SCAN with a U was typically a quarter of HSE06's. So it may be several times too narrow, though the only one that we could set against measurement was too wide."]}}